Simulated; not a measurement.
{"series": "Ions by the loss of H from MoH2X, in the gas", "what_changes": "the ligand X", "about": "These values are gathered from the members' own records, and the series may have further members that aren't given here. A pair of members is compared in the methods that have both. The methods disagree on it if two put it in opposite orders, each by more than any stated margin, and it's otherwise too close to tell if one is within that margin. Signs are counted likewise. A percentage is null where the mean size is within the margin. Agreement between methods doesn't show that they're right.", "quantities": [{"quantity": "the threshold at 0 K of dissociative attachment, with the electron on what is lost, in eV", "methods_and_checks": ["A threshold is the least energy that an electron has to bring for the parts at rest, with no barrier or resonance calculated, and a negative one means that the step gives out energy. Single points in PySCF, in a triple-zeta basis with diffuse functions (quadruple zeta for CCSD(T)), on ωB97X-D3(BJ) structures, with a shared spin–orbit shift and, unless the value is vertical, zero-point energy. A member may never have been made. Each ion has the lowest form that any start reached. Other isomers weren't searched for, and may lie lower. Thresholds of attachment aren't checked against measurements."], "members": [{"member": "e⁻ + MoCpH2 → MoCpH + H⁻ (X = Cp)", "note": "The quintet of MoCpH lies too close to its triplet to be sure of its spin.", "ωB97M-V": 2.05, "PBE0-D3(BJ)": 2.13, "r²SCAN-D4": 2.15, "B2GP-PLYP-D3(BJ)": 2.14, "CCSD(T)": 2.02}, {"member": "e⁻ + Mo(EtCp)H2 → Mo(EtCp)H + H⁻ (X = EtCp, ethylcyclopentadienyl)", "note": "The quintet of Mo(EtCp)H lies too close to its triplet to be sure of its spin.", "ωB97M-V": 2.09, "PBE0-D3(BJ)": 2.17, "r²SCAN-D4": 2.17, "B2GP-PLYP-D3(BJ)": 2.16, "CCSD(T)": 2.04}, {"member": "e⁻ + Mo(iPrCp)H2 → Mo(iPrCp)H + H⁻ (X = iPrCp, isopropylcyclopentadienyl)", "note": "The quintet of Mo(iPrCp)H lies too close to its triplet to be sure of its spin.", "ωB97M-V": 2.07, "PBE0-D3(BJ)": 2.15, "r²SCAN-D4": 2.15, "B2GP-PLYP-D3(BJ)": 2.14}, {"member": "e⁻ + MoH3 → MoH2 + H⁻ (X = H)", "ωB97M-V": 1.69, "PBE0-D3(BJ)": 1.75, "r²SCAN-D4": 1.76, "B2GP-PLYP-D3(BJ)": 1.86, "CCSD(T)": 1.69}, {"member": "e⁻ + MoH2F → MoHF + H⁻ (X = F)", "ωB97M-V": 1.82, "PBE0-D3(BJ)": 1.89, "r²SCAN-D4": 1.89, "B2GP-PLYP-D3(BJ)": 2.0, "CCSD(T)": 1.84}, {"member": "e⁻ + MoH2Cl → MoHCl + H⁻ (X = Cl)", "ωB97M-V": 1.7, "PBE0-D3(BJ)": 1.78, "r²SCAN-D4": 1.8, "B2GP-PLYP-D3(BJ)": 1.89, "CCSD(T)": 1.73}], "agreement": {"margin": 0.05, "all methods": {"on_each_member's_sign": {"agree": 6, "disagree": 0}, "on_each_pair's_order": {"agree": 11, "disagree": 0, "too_close_to_tell": 4}}, "PBE0-D3(BJ) against ωB97M-V": {"on_each_member's_sign": {"agree": 6, "disagree": 0}, "on_each_pair's_order": {"agree": 11, "disagree": 0, "too_close_to_tell": 4}, "mean_difference": 0.075, "mean_absolute_difference_as_percent_of_the_mean_size": 3.9, "mean_absolute_difference_in_changes_between_members_as_percent_of_their_mean_size": 3.9}, "r²SCAN-D4 against ωB97M-V": {"on_each_member's_sign": {"agree": 6, "disagree": 0}, "on_each_pair's_order": {"agree": 11, "disagree": 0, "too_close_to_tell": 4}, "mean_difference": 0.0833, "mean_absolute_difference_as_percent_of_the_mean_size": 4.4, "mean_absolute_difference_in_changes_between_members_as_percent_of_their_mean_size": 7.2}, "B2GP-PLYP-D3(BJ) against ωB97M-V": {"on_each_member's_sign": {"agree": 6, "disagree": 0}, "on_each_pair's_order": {"agree": 11, "disagree": 0, "too_close_to_tell": 4}, "mean_difference": 0.128, "mean_absolute_difference_as_percent_of_the_mean_size": 6.7, "mean_absolute_difference_in_changes_between_members_as_percent_of_their_mean_size": 30.2}, "CCSD(T) against ωB97M-V": {"on_each_member's_sign": {"agree": 5, "disagree": 0}, "on_each_pair's_order": {"agree": 8, "disagree": 0, "too_close_to_tell": 2}, "mean_difference": -0.006, "mean_absolute_difference_as_percent_of_the_mean_size": 1.4, "mean_absolute_difference_in_changes_between_members_as_percent_of_their_mean_size": 18.3}}}, {"quantity": "the threshold at 0 K of dissociative ionisation, in eV", "methods_and_checks": ["A threshold is the least energy that an electron has to bring for the parts at rest, with no barrier or resonance calculated, and a negative one means that the step gives out energy. Single points in PySCF, in a triple-zeta basis with diffuse functions (quadruple zeta for CCSD(T)), on ωB97X-D3(BJ) structures, with a shared spin–orbit shift and, unless the value is vertical, zero-point energy. A member may never have been made. Each ion has the lowest form that any start reached. Other isomers weren't searched for, and may lie lower. The check that follows covers only the members that are marked as within it. On 16 measured thresholds of dissociative ionisation (of halomethanes, three hydrides and three carbonyls), ωB97M-V is off by a mean of 0.25 eV (2.1%), which passes the limit of 3% that was set beforehand, as do its trends."], "members": [{"member": "e⁻ + MoCpH2 → MoCpH⁺ + H + 2 e⁻ (X = Cp)", "ωB97M-V": 9.14, "PBE0-D3(BJ)": 8.98, "r²SCAN-D4": 9.08, "B2GP-PLYP-D3(BJ)": 8.99, "CCSD(T)": 9.15}, {"member": "e⁻ + Mo(iPrCp)H2 → Mo(iPrCp)H⁺ + H + 2 e⁻ (X = iPrCp, isopropylcyclopentadienyl)", "note": "The doublet of Mo(iPrCp)H⁺ lies too close to its quartet to be sure of its spin.", "ωB97M-V": 8.9, "PBE0-D3(BJ)": 8.74, "r²SCAN-D4": 8.83, "B2GP-PLYP-D3(BJ)": 8.76}, {"member": "e⁻ + MoH3 → MoH2⁺ (rearranged) + H + 2 e⁻ (X = H)", "note": "MoH2⁺ has 1 new H–H contact at a bonding distance (0.77 Å). So this value isn't comparable with an intact ion's.", "ωB97M-V": 9.45, "PBE0-D3(BJ)": 9.45, "r²SCAN-D4": 9.76, "B2GP-PLYP-D3(BJ)": 9.33, "CCSD(T)": 9.43}, {"member": "e⁻ + MoH2F → MoHF⁺ + H + 2 e⁻ (X = F)", "ωB97M-V": 11.03, "PBE0-D3(BJ)": 11.05, "r²SCAN-D4": 11.27, "B2GP-PLYP-D3(BJ)": 11.02, "CCSD(T)": 11.15}, {"member": "e⁻ + MoH2Cl → MoHCl⁺ (rearranged) + H + 2 e⁻ (X = Cl)", "note": "MoHCl⁺ has 1 stretched or broken Mo–H bond (3.12 Å) and 1 new Cl–H contact at a bonding distance (1.29 Å). So this value isn't comparable with an intact ion's.", "ωB97M-V": 10.51, "PBE0-D3(BJ)": 10.47, "r²SCAN-D4": 10.81, "B2GP-PLYP-D3(BJ)": 10.48, "CCSD(T)": 10.54}], "agreement": {"margin": 0.05, "all methods": {"on_each_member's_sign": {"agree": 5, "disagree": 0}, "on_each_pair's_order": {"agree": 10, "disagree": 0}}, "PBE0-D3(BJ) against ωB97M-V": {"on_each_member's_sign": {"agree": 5, "disagree": 0}, "on_each_pair's_order": {"agree": 10, "disagree": 0}, "mean_difference": -0.068, "mean_absolute_difference_as_percent_of_the_mean_size": 0.8, "mean_absolute_difference_in_changes_between_members_as_percent_of_their_mean_size": 9.2}, "r²SCAN-D4 against ωB97M-V": {"on_each_member's_sign": {"agree": 5, "disagree": 0}, "on_each_pair's_order": {"agree": 10, "disagree": 0}, "mean_difference": 0.144, "mean_absolute_difference_as_percent_of_the_mean_size": 2.0, "mean_absolute_difference_in_changes_between_members_as_percent_of_their_mean_size": 19.9}, "B2GP-PLYP-D3(BJ) against ωB97M-V": {"on_each_member's_sign": {"agree": 5, "disagree": 0}, "on_each_pair's_order": {"agree": 10, "disagree": 0}, "mean_difference": -0.09, "mean_absolute_difference_as_percent_of_the_mean_size": 0.9, "mean_absolute_difference_in_changes_between_members_as_percent_of_their_mean_size": 6.9}, "CCSD(T) against ωB97M-V": {"on_each_member's_sign": {"agree": 4, "disagree": 0}, "on_each_pair's_order": {"agree": 6, "disagree": 0}, "mean_difference": 0.035, "mean_absolute_difference_as_percent_of_the_mean_size": 0.4, "mean_absolute_difference_in_changes_between_members_as_percent_of_their_mean_size": 6.5}}}, {"quantity": "the threshold at 0 K of dissociative attachment, with the electron on what remains, in eV", "methods_and_checks": ["A threshold is the least energy that an electron has to bring for the parts at rest, with no barrier or resonance calculated, and a negative one means that the step gives out energy. Single points in PySCF, in a triple-zeta basis with diffuse functions (quadruple zeta for CCSD(T)), on ωB97X-D3(BJ) structures, with a shared spin–orbit shift and, unless the value is vertical, zero-point energy. A member may never have been made. Each ion has the lowest form that any start reached. Other isomers weren't searched for, and may lie lower. Thresholds of attachment aren't checked against measurements."], "members": [{"member": "e⁻ + MoCpH2 → MoCpH⁻ + H (X = Cp)", "ωB97M-V": 1.97, "PBE0-D3(BJ)": 1.84, "r²SCAN-D4": 1.82, "B2GP-PLYP-D3(BJ)": 1.92, "CCSD(T)": 1.85}, {"member": "e⁻ + Mo(iPrCp)H2 → Mo(iPrCp)H⁻ + H (X = iPrCp, isopropylcyclopentadienyl)", "note": "The methods disagree on the spin of Mo(iPrCp)H⁻: the doublet is lower in B2GP-PLYP-D3(BJ), by up to 0.04 eV. The relaxed Mo(iPrCp)H⁻ is taken as the sextet in every method. ", "ωB97M-V": 2.01, "PBE0-D3(BJ)": 1.9, "r²SCAN-D4": 1.85, "B2GP-PLYP-D3(BJ)": 1.97}, {"member": "e⁻ + MoH3 → MoH2⁻ + H (X = H)", "ωB97M-V": 1.44, "PBE0-D3(BJ)": 1.34, "r²SCAN-D4": 1.47, "B2GP-PLYP-D3(BJ)": 1.44, "CCSD(T)": 1.34}, {"member": "e⁻ + MoH2F → MoHF⁻ + H (X = F)", "ωB97M-V": 1.37, "PBE0-D3(BJ)": 1.21, "r²SCAN-D4": 1.34, "B2GP-PLYP-D3(BJ)": 1.28, "CCSD(T)": 1.22}, {"member": "e⁻ + MoH2Cl → MoHCl⁻ + H (X = Cl)", "ωB97M-V": 0.71, "PBE0-D3(BJ)": 0.59, "r²SCAN-D4": 0.73, "B2GP-PLYP-D3(BJ)": 0.66, "CCSD(T)": 0.58}], "agreement": {"margin": 0.05, "all methods": {"on_each_member's_sign": {"agree": 5, "disagree": 0}, "on_each_pair's_order": {"agree": 9, "disagree": 0, "too_close_to_tell": 1}}, "PBE0-D3(BJ) against ωB97M-V": {"on_each_member's_sign": {"agree": 5, "disagree": 0}, "on_each_pair's_order": {"agree": 9, "disagree": 0, "too_close_to_tell": 1}, "mean_difference": -0.124, "mean_absolute_difference_as_percent_of_the_mean_size": 8.3, "mean_absolute_difference_in_changes_between_members_as_percent_of_their_mean_size": 4.4}, "r²SCAN-D4 against ωB97M-V": {"on_each_member's_sign": {"agree": 5, "disagree": 0}, "on_each_pair's_order": {"agree": 9, "disagree": 0, "too_close_to_tell": 1}, "mean_difference": -0.058, "mean_absolute_difference_as_percent_of_the_mean_size": 5.2, "mean_absolute_difference_in_changes_between_members_as_percent_of_their_mean_size": 17.2}, "B2GP-PLYP-D3(BJ) against ωB97M-V": {"on_each_member's_sign": {"agree": 5, "disagree": 0}, "on_each_pair's_order": {"agree": 9, "disagree": 0, "too_close_to_tell": 1}, "mean_difference": -0.046, "mean_absolute_difference_as_percent_of_the_mean_size": 3.1, "mean_absolute_difference_in_changes_between_members_as_percent_of_their_mean_size": 5.9}, "CCSD(T) against ωB97M-V": {"on_each_member's_sign": {"agree": 4, "disagree": 0}, "on_each_pair's_order": {"agree": 6, "disagree": 0}, "mean_difference": -0.125, "mean_absolute_difference_as_percent_of_the_mean_size": 9.1, "mean_absolute_difference_in_changes_between_members_as_percent_of_their_mean_size": 4.2}}}]}